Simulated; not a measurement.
{"material": "amorphous Zr₅₅Ta₂₁Al₁₇Lu₇ oxide", "nominal_atomic_percent": {"Al": 5.7, "Lu": 2.35, "O": 66.5, "Ta": 7.04, "Zr": 18.43}, "how_its_cells_were_made": "The learned potential PET-MAD-S 1.6 cooled 6 melts of about 100 atoms (starting temperature 3500 to 4000 K) at 78 to 89 K/ps, with its pressure corrected to DFT's, to 45% of their starting temperature, and then to 300 K in a few ps. VASP, in r²SCAN+rVV10 without spin, then relaxed each glass's atoms and volume at 0 K. Springs kept the hot anions from pairing. So fast a quench leaves more disorder than a real glass has, and the composition may really crystallise or unmix.", "cell": "Number 1 of 6. One cell's values scatter about the glass's.", "atoms_in_the_cell": {"Al": 6, "Lu": 3, "O": 67, "Ta": 7, "Zr": 18}, "structure": {"method": "A learned potential's quench, last relaxed in r²SCAN+rVV10 by our DFT code.", "cubic_cell_side_angstrom": 10.868, "positions_angstrom": {"Al": [[7.27, 9.18, 2.44], [3.23, 1.36, 4.61], [1.05, 3.22, 4.23], [8.76, 5.39, 5.59], [6.6, 3.34, 1.1], [5.18, 4.48, 7.48]], "Lu": [[10.2, 1.22, 9.12], [3.42, 5.66, 1.98], [9.76, 1.31, 3.4]], "O": [[2.53, 6.05, 4.2], [10.07, 3.4, 9.2], [2.63, 2.75, 3.66], [3.3, 1.48, 0.38], [5.67, 7.51, 6.15], [0.71, 5.83, 7.57], [10.07, 6.3, 4.76], [1.76, 3.99, 8.93], [3.71, 0.62, 8.75], [0.9, 9.36, 1.61], [2.55, 0.31, 2.39], [10.06, 4.8, 0.59], [6.76, 5.19, 7.66], [3.59, 1.89, 6.22], [8.31, 8.62, 1.01], [10.64, 3.39, 3.06], [4.61, 4.84, 5.89], [10.72, 8.07, 6.7], [2.36, 10.73, 4.94], [3.97, 7.09, 0.22], [5.12, 8.45, 8.93], [8.07, 1.6, 4.74], [5.88, 1.59, 1.29], [9.85, 10.48, 7.63], [0.23, 10.31, 10.12], [4.4, 9.97, 6.81], [6.09, 0.54, 5.88], [6.14, 10.05, 3.67], [8.29, 6.88, 6.39], [1.77, 5.85, 10.8], [8.62, 5.64, 9.22], [8.97, 6.46, 2.12], [6.03, 7.97, 1.86], [7.08, 2.81, 10.29], [0.74, 8.44, 4.41], [1.0, 4.34, 5.54], [0.46, 1.68, 4.81], [10.76, 0.65, 1.67], [7.22, 5.01, 1.34], [9.22, 4.18, 6.74], [7.93, 2.71, 2.3], [4.07, 8.54, 4.48], [6.82, 7.0, 10.25], [10.59, 7.85, 10.67], [5.02, 6.03, 3.46], [7.86, 4.98, 4.14], [4.68, 1.54, 3.57], [8.58, 0.35, 10.5], [4.23, 5.27, 8.67], [2.35, 3.75, 1.42], [0.6, 1.75, 7.41], [5.69, 2.84, 7.79], [7.5, 9.32, 6.26], [2.89, 6.94, 6.66], [8.75, 8.23, 8.86], [2.8, 9.74, 10.68], [9.72, 10.44, 5.08], [5.96, 10.04, 0.24], [0.91, 1.87, 10.62], [8.21, 10.74, 2.42], [1.92, 7.94, 9.1], [8.45, 1.85, 7.83], [4.9, 3.86, 1.63], [7.82, 8.07, 3.78], [1.57, 9.94, 7.63], [6.39, 0.42, 8.66], [2.6, 7.63, 2.2]], "Ta": [[5.48, 8.14, 10.81], [6.77, 0.77, 10.42], [4.86, 1.18, 7.38], [5.61, 9.35, 5.47], [4.14, 6.49, 5.21], [1.7, 0.32, 0.65], [3.72, 2.38, 1.92]], "Zr": [[0.88, 3.91, 10.75], [6.67, 1.15, 3.35], [1.04, 6.53, 5.62], [9.31, 8.32, 5.23], [10.71, 8.76, 8.56], [0.31, 3.79, 7.42], [8.89, 6.7, 0.05], [1.79, 7.92, 0.37], [0.64, 0.13, 6.17], [8.05, 3.79, 8.53], [2.23, 9.23, 3.43], [7.21, 7.19, 8.07], [9.13, 4.47, 2.36], [3.29, 9.54, 8.54], [6.93, 6.37, 2.92], [9.8, 9.9, 0.85], [2.44, 5.94, 8.72], [8.17, 0.44, 6.46]]}}, "density": {"method": "The volume that VASP's r²SCAN+rVV10 gave after the learned potential's quench.", "known_error": "It was 4% from the measured density (root mean square) in 45 oxide glasses and dense films.", "g_per_cm3": 6.04}, "thermal_conductivity": {"method": "Calculated by the harmonic theory of Allen and Feldman, in r²SCAN+rVV10 without spin, by our plane-wave PAW DFT code. That relaxed the cell's atoms again at its volume, to 0.003 eV/Å, and found its force constants by perturbation theory, at 500 eV and Γ. They were interpolated to 4×4×4 wavevectors, with the long-ranged forces of the Born charges. A mode's diffusivity sums its couplings to the others by the heat flux, and we gave that sum's delta function a Gaussian's standard deviation of 1.2 meV, which is four spacings of the lower half of the modes. The modes have Bose–Einstein statistics, and the structure is frozen at every temperature. Anharmonicity, the long free paths of sound waves, any electrons' heat and a film's interfaces are left out.", "known_error": "It usually reads low, and it failed its check on films. For about 55 bulk oxide glasses at room temperature, it gave a median 0.8 of the measured value, and 0.65 to 1.1 for eight in ten. About a quarter of those were measured as diffusivities, which we multiplied by our own heat capacities. For 19 oxide and nitride films the median was 0.8 too, but that range was 0.5 to 1.6, and it predicted the changes between one laboratory's films no better than assuming none. In–Zn and In–Ga–Zn oxides read 0.45 to 0.75, and no oxide of Hf or Zr could be checked. Other temperatures are nearly unchecked, and the cold values can be much lower still, as Si₃N₄'s was at 100 K.", "cautions": ["Some of these results are doubtful; see the notes after them."], "at_300_k_w_per_m_k": 0.896, "along_x_y_and_z_at_300_k_w_per_m_k": [0.888, 0.906, 0.893], "by_temperature_w_per_m_k": {"100 K": 0.42, "150 K": 0.597, "200 K": 0.73, "250 K": 0.826, "300 K": 0.896, "400 K": 0.983, "500 K": 1.03, "600 K": 1.06}, "notes_on_the_results": {"cautions": ["In this cell, some interpolated modes away from Γ are imaginary, and are left out."]}}, "dielectric_response": {"method": "Perturbation theory in r²SCAN+rVV10 by our DFT code, on a shifted 2×2×2 mesh, with the ions' part from the harmonic modes at Γ. One soft mode can dominate that part in a cell.", "known_error": "These weren't themselves checked against measurements. In 356 oxide cells both constants were a median 2% above those of a method in VASP, whose static constant erred by about 25% against measured oxides. That one was 1.6 to 1.8 times too high for five of nine films with much La or Zr, and only 0.4 to 0.6 of the four highest measured constants, those of Nb₂O₅, SrTa₂O₆, LaLuO₃ and a bismuth borate.", "electronic_dielectric_constant": 4.2, "static_dielectric_constant": 19.1, "mean_born_charges_e": {"Al": 3.05, "Lu": 3.75, "O": -2.4, "Ta": 5.67, "Zr": 5.09}}, "run_times": ["r²SCAN+rVV10 relaxation, perturbation theory with a field and Allen–Feldman sums in our DFT code (101 atoms): 656 s on 16 vCPUs (AMD EPYC)."]}